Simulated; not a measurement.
{"defect": "a vacancy of N", "passivant": "F", "place": "3.7 Å into the amorphous Si₃N₄ from interface 1, Si(001) under Si₃N₄", "stack": "Si₃N₄ on Si(001)", "series": ["the passivants of one N vacancy (at N206, a vacancy of N) in a stack of Si₃N₄ on Si(001), by the passivant", "F at the N vacancy of amorphous Si₃N₄ in a stack of Si₃N₄ on Si(001), by its depth at interface 1, Si(001) under Si₃N₄"], "model": "The clean cell has 253 atoms and is 11.5 × 11.5 Å in the plane. It repeats 19 Å of Si and 10 Å of amorphous Si₃N₄, with no vacuum. In the plane the Si has r²SCAN's lattice constant (a = 5.444 Å). The film is one small network of about 2.9 g/cm³, which stands in for the glass. 12% of its atoms are H, which its band edges and permittivity leave out. The channel's atoms with one, two and three bonds to N number 1, 6 and 2 at interface 1, and 2, 5 and 3 at interface 2. The cell has one twofold N atom and one fourfold N atom. The cell is one of 48 networks that were annealed by switching bonds under a model of springs, with 18 H atoms on chosen sorts of site. The learned potential PET-MAD relaxed the lowest, and r²SCAN chose among eight for a low energy, a clean gap, a small field in the channel and a usual density. The cell was aged until 47 anneals and pushes with PET-MAD proposed nothing that r²SCAN put 0.01 eV lower. r²SCAN then relaxed its atoms and its period. A real interface has many local structures, and this is only one.", "method": "Plane-wave PAW DFT in our DFT code, with waves that fade out about a cutoff of 510 eV and end at 561, the one k-point (¼, ¼, ¼) and 0.01 eV of Gaussian smearing. The meta-GGA r²SCAN and the screened hybrid HSE06 each relaxed all the atoms, at a fixed lattice. The learned potential PET-MAD, which knows no charge, relaxed 72 starts of the bare defect and 48 with the passivant, and proposed their forms. Rough neutral single points, and then the relaxed states' orbitals, suggested which charges could be stable with the Fermi level between about -1.4 and 2.7 eV on HSE06's scale below. No charge past ±4 was tried, nor past ±2 in a cell that differs from the clean one only by an O atom or an added H. r²SCAN relaxed the likeliest forms, and any that were built by rule, with the charge +3, +1, 0 or −1 when bare and +2, +1 or 0 with the passivant. In each charge that the bare defect or the passivated one held, it also relaxed any new form among the lowest two that another learned potential found from those forms and 32 or more distortions. For the bare and the passivated defect that search had two rounds, whose starts and forms are counted together, repeats included. The second had more and other distortions, and handed up to twice as many forms to r²SCAN. HSE06 relaxed the lowest of them, and further starts. Each charge's lowest state was then solved again with a free spin and a search for lower electronic states. A charge counts only if it stays at the defect, and its periodic images are removed by this study's own solution of Komsa and Pasquarello's model for layered dielectrics. The single points are only of the charges that HSE06 holds. So small a cell can't show a shallow level. A layer's band edges are calculated apart, in the same functional on a k-mesh, and lined up by the potential at its inner atoms. They are the bulk material's, and lack a thin layer's confinement, though a monolayer's are those of the lone sheet. A crystal's have r²SCAN's shift from spin–orbit coupling, which nothing else has, and a glass's lie in the tails of its bands. No energy has vibrations or temperature.", "known_errors": "Against 10 measured activation energies of H₂'s reaction with dangling bonds and of the H's loss, with zero-point terms, HSE06 was 0.35 eV off on average (16% of their size). That missed our marks, but beat predicting no change between like cases. The others' mean misses were: HISS 0.36 eV (17%), r²SCAN 0.39 eV (18%). At the Si and Ge of a channel, its barriers counted from H₂ in the gas were on average 0.33 eV too low (21%), and its energies to free an H atom 0.48 eV too high (18%). Some of the measured barriers count from H₂ dissolved in the oxide, which could move that first error by 0.1 eV (6%) either way. Those are all in Si, SiGe, SiC or SiO₂, and no other material's, passivant's or step's energy was checked. r²SCAN's anharmonic X–H stretches were on average 2.6% from 12 measured ones, some of them on free surfaces. That failed our check, as it did no better between like cases than predicting no change. Against 10 measured levels of dangling bonds at Si and SiC under SiO₂, HSE06 was 0.58 eV off on average (28% of the gap). That failed our check, as it did no better between like cases than predicting no change. On Si its +1/0 levels were on average 0.31 eV too low (28%), and its 0/−1 levels 0.13 eV too high (12%). On SiC those of a C adatom over a second-layer C, which may not be the measured centre, were 2.01 eV too high (62%). Against 46 measured levels of main-group defects in bulk crystals, placed in the middle of such stacks' channels, HSE06 gave a value for 43, and was 0.13 eV off on average (7% of the gap). That missed our marks, but beat predicting no change between like cases. Against 24 measured levels of transition metals placed likewise, HSE06 was 0.18 eV off on average (13% of the gap). That passed our check. Against 9 measured levels in insulators, which are less surely assigned, HSE06 gave a value for 7, and was 0.54 eV off on average (8% of the insulator's calculated gap), mostly too low. That missed our marks, but beat predicting no change between like cases. Against 36 measured valence offsets at insulators, HSE06 was 0.73 eV off on average (36% of their size), mostly too low. That missed our marks, but beat predicting no change between like cases. HSE06's isotropic hyperfine couplings were a median of 22% from 9 measured ones. That missed our marks, but beat predicting no change between like cases. This stack's HSE06 barrier for holes from Si into amorphous Si₃N₄, as a mean over its interfaces, is 0.43 eV (23%) under the median of 5 laboratories' measurements. This stack's HSE06 barrier for electrons from the valence edge of Si into amorphous Si₃N₄, as a mean over its interfaces, is 0.20 eV (6%) under one laboratory's measurement. At the nitride's K centre (a dangling bond on Si with three N behind it), HSE06 had the neutral's spin on that Si, as measured, at 6 of 6 sites, and the measured negative U at 2 of 6 sites (with no value at 1). The mean of its two levels was 1.22 eV too low (27% of the gap). This is no independent check. A 4×4 k-mesh moved r²SCAN's formation energies of seven defects by up to 0.03 eV (about 1%) in a stack on Si that is 12 Å wide, and a Si vacancy's by 0.18 eV (about 5%) in one of 11 Å. The search for forms had one round unless the method says two, and it can miss a lower one, above all in a glass. After one round, a harder search put some charge over 0.1 eV lower in r²SCAN in 18 of 70 random defects, by 0.55 eV on average (19% of those formation energies) and up to 1.3. After two, a third round did so in 8 of 50 others, by 0.47 eV on average (23% of those formation energies) and up to 1.0. A state with fewer than two unpaired electrons had our DFT code's light search for lower electronic states, and its standard one lowered none of 180 such states. In 139 defects, VASP's r²SCAN levels on the same structures differed by 0.02 eV on average (0.8% of the first layer's HSE06 gap). In 73 cases drawn at random, a wider search from another seed found a passivated form over 0.1 eV lower in r²SCAN for 21, by up to 3.44 eV (74% of its binding energy). In 69 cases, VASP's r²SCAN binding energy on the same structures differed by 0.03 eV on average (0.5%).", "notes": ["The lone interstitial: In HSE06's charge −1 it brings the new bond Si176–F254.", "Bare: The defect may have further levels in its own layer's wider gap, since a charge whose orbital lies in the bands of Si can't be kept on it here.", "With the passivant: The defect may have further levels in its own layer's wider gap, since a charge whose orbital lies in the bands of Si can't be kept on it here.", "With the passivant: At a level outside the gap of Si, one of the two charges would in time give its carrier to those bands. It stays at the defect here, since this thin cell's gap is wider or its own atoms hold it."], "conventions": "Edges, levels and orbitals count from each functional's own valence edge of Si, where that layer comes nearest to the bare defect, though a lone interstitial inside that layer counts from the edge at its own place. A built-in field makes that edge vary with depth, which moves any energy that changes the charge. A binding energy is what it takes to remove the passivant, and a reaction energy is negative where passivation gives energy off. An energy at an edge or at mid-gap has the Fermi level there in Si, and each defect in its lowest held charge. Atoms keep their numbers in the clean stack, added ones follow those, and z runs across the layers. Each near atom is at its periodic image nearest the defect, so a bond may cross the cell's edge. An IAO charge is an atom's charge in our DFT code's intrinsic atomic orbitals.", "band_edges_eV": {"HSE06": {"Si": {"valence": 0.0, "conduction": 1.13}, "amorphous Si₃N₄": {"valence": -1.43, "conduction": 3.02}}, "HISS": {"Si": {"valence": 0.0, "conduction": 1.41}, "amorphous Si₃N₄": {"valence": -1.7, "conduction": 3.57}}, "TASK": {"Si": {"valence": 0.0, "conduction": 1.0}, "amorphous Si₃N₄": {"valence": -1.33, "conduction": 3.18}}, "r²SCAN": {"Si": {"valence": 0.0, "conduction": 0.76}, "amorphous Si₃N₄": {"valence": -1.09, "conduction": 2.47}}, "G₀W₀ from HSE06, in the bulk crystal, on HSE06's scale, with no like correction to the defect's levels": {"known_error": "G₀W₀'s edges aren't shown to be better than the hybrids'. It has no vertex terms or vibrations, its gap of Si is 1.41 eV, or 26% over the 1.12 measured at room temperature, and a start from r²SCAN made seven crystals' gaps 6 to 15% narrower.", "Si": {"valence": -0.55, "conduction": 0.86}}}, "binding_energy_eV": {"against a free F atom": {"with both in charge +1": {"HSE06": 3.9, "HISS": 4.12, "r²SCAN": 4.3}, "with both in charge 0": {"HSE06": 5.16, "HISS": 5.4, "r²SCAN": 5.28}, "at the valence edge": {"HSE06": 4.95, "HISS": 5.4, "r²SCAN": 5.13}, "at mid-gap": {"HSE06": 5.12, "HISS": 5.31, "r²SCAN": 5.28}, "at the conduction edge": {"HSE06": 4.78, "HISS": 4.98, "r²SCAN": 5.03}}, "against interstitial F, as found at one place 4.5 Å into the amorphous Si₃N₄": {"at the valence edge, where HSE06 gives that the charge −1": {"HSE06": 2.48, "r²SCAN": 2.08}, "at mid-gap, where HSE06 gives that the charge −1": {"HSE06": 2.08, "r²SCAN": 1.85}, "at the conduction edge, where HSE06 gives that the charge −1": {"HSE06": 1.18, "r²SCAN": 1.23}}}, "reaction_energy_at_mid-gap_eV": {"exchanging atoms with F₂ molecules": {"HSE06": -4.34, "HISS": -4.66, "r²SCAN": -4.43}, "from HF, giving off 1/2 H₂": {"HSE06": -1.44, "HISS": -1.62, "r²SCAN": -1.61}}, "effect on the gap of Si": {"bare, it has a deep level in the gap; with the passivant, it has a deep level in the gap": ["HSE06", "HISS"], "bare, it has a deep level in the gap; with the passivant, it is neutral across the gap": ["TASK", "r²SCAN"]}, "lowest_held_charges_as_the_Fermi_level_rises_through_that_gap": {"bare": {"HSE06": ["+1", "0", "−1"], "HISS": ["+1", "0", "−1"], "TASK": ["+1", "0", "−1"], "r²SCAN": ["+1", "0", "−1"]}, "passivated": {"HSE06": ["+2", "0"], "HISS": ["+2", "0"], "TASK": ["0"], "r²SCAN": ["0"]}}, "charge_transition_levels_eV": {"bare": {"+1/0": {"HSE06": 0.6, "HISS": 0.79, "TASK": 0.27, "r²SCAN": 0.16}, "0/−1": {"HSE06": 0.75, "HISS": 0.99, "TASK": 0.53, "r²SCAN": 0.51}}, "passivated": {"+2/+1, which are never the lowest together in HSE06": {"HSE06": 1.06, "HISS": 1.29, "TASK": 0.86, "r²SCAN": 0.6}, "+2/0": {"HSE06": 0.2, "HISS": 0.4, "TASK": -0.02, "r²SCAN": -0.11}, "+1/0, which are never the lowest together in HSE06": {"HSE06": -0.66, "HISS": -0.49, "TASK": -0.89, "r²SCAN": -0.83}}}, "agreement_of_the_functionals": {"spread_of_the_binding_energy_at_mid-gap": "0.19 eV, or 4% of HSE06's binding energy", "all_give_the_reaction_with_the_elements_one_sign": true}, "bare_at_mid-gap_in_HSE06": [{"charge": "+1", "net_spin_moment_mu_B": 0, "atoms": [{"atom": "Si171", "bonds_angstrom": {"N141": 1.767, "N229": 1.791, "N235": 1.827, "Si192": 2.491}, "bond_angles_degrees": [89.5, 100.1, 110.4, 112.2, 117.9, 121.0], "iao_charge": 1.09, "iao_charge_in_the_clean_stack": 1.48}, {"atom": "Si177", "bonds_angstrom": {"N230": 1.662, "N240": 1.666, "N197": 1.673, "N137": 1.927}, "bond_angles_degrees": [89.5, 99.9, 104.9, 109.7, 111.4, 132.5], "iao_charge": 1.5, "iao_charge_in_the_clean_stack": 1.5}, {"atom": "Si192", "bonds_angstrom": {"N224": 1.759, "N200": 1.788, "N242": 1.798, "Si171": 2.491}, "bond_angles_degrees": [88.4, 96.2, 102.6, 111.8, 120.3, 125.1], "iao_charge": 1.08, "iao_charge_in_the_clean_stack": 1.47}], "distances_across_the_defect_angstrom": {"Si171–Si192": 2.49, "Si177–Si192": 3.73, "Si171–Si177": 4.36}, "new_bonds_angstrom": {"N137–Si177": 1.93, "Si171–Si192": 2.49}, "largest_move_of_a_host_atom_angstrom": {"within 5 Å": 1.09, "beyond": 0.18}, "included_correction_for_periodic_images_eV": 0.1}], "passivated_in_HSE06": [{"charge": "+2", "net_spin_moment_mu_B": 0, "atoms": [{"atom": "F254", "bonds_angstrom": {"Si192": 1.772, "Si171": 1.796}, "bond_angles_degrees": [128.3], "iao_charge": -0.45}], "new_bonds_angstrom": {"N137–Si177": 1.91, "Si171–F254": 1.8, "Si192–F254": 1.77}, "largest_move_of_a_host_atom_angstrom": {"within 5 Å": 1.09, "beyond": 0.29}, "included_correction_for_periodic_images_eV": 0.42}, {"charge": "+1", "net_spin_moment_mu_B": 1, "atoms": [{"atom": "F254", "bonds_angstrom": {"Si177": 1.638}, "iao_charge": -0.49}, {"atom": "Si192", "bonds_angstrom": {"N224": 1.719, "N200": 1.737, "N242": 1.752}, "bond_angles_degrees": [91.9, 109.6, 130.7], "iao_charge": 1.24, "iao_charge_in_the_clean_stack": 1.47}], "new_bonds_angstrom": {"Si177–F254": 1.64}, "largest_move_of_a_host_atom_angstrom": {"within 5 Å": 0.42, "beyond": 0.17}, "hirshfeld_spins": {"Si192": 0.27, "Si171": 0.22, "N141": 0.12, "F254": 0.08}, "hyperfine_couplings_MHz": [{"atom": "F254", "isotope": "F-19", "isotropic": 1056.2, "principal_values": [943.9, 953.5, 1271.1]}, {"atom": "Si192", "isotope": "Si-29", "isotropic": -341.5, "principal_values": [-404.7, -310.4, -309.5]}, {"atom": "Si171", "isotope": "Si-29", "isotropic": -165.4, "principal_values": [-214.8, -141.2, -140.1]}, {"atom": "N141", "isotope": "N-14", "isotropic": 10.0, "principal_values": [2.4, 2.6, 25.1]}], "included_correction_for_periodic_images_eV": 0.11}, {"charge": "0", "net_spin_moment_mu_B": 0, "atoms": [{"atom": "F254", "bonds_angstrom": {"Si177": 1.603}, "iao_charge": -0.52}], "new_bonds_angstrom": {"Si171–Si192": 2.41, "Si177–F254": 1.6}, "largest_move_of_a_host_atom_angstrom": {"within 5 Å": 0.55, "beyond": 0.22}, "included_correction_for_periodic_images_eV": 0.0, "near_atoms_angstrom": {"F254": [0.0, 0.0, 0.0], "Si177": [-0.11, 1.49, 0.57], "Si171": [0.63, -2.18, -0.22], "N240": [-1.74, 1.41, 0.98], "Si192": [2.42, -0.57, -0.25], "N229": [-0.56, -1.98, -1.58], "N230": [0.67, 2.47, -0.54], "N197": [0.68, 1.58, 2.04], "N239": [-1.87, 0.95, -1.65], "Si186": [-1.49, -0.62, -2.26], "N235": [-0.12, -2.68, 1.39], "N224": [2.59, 0.51, -1.64], "Si168": [-2.77, 1.55, -0.32], "N200": [2.96, -0.09, 1.39], "N237": [-1.05, -0.46, 3.1], "Si172": [-2.0, 0.79, 2.53], "Si155": [-1.48, -1.98, 2.33]}}], "higher_forms_with_the_passivant": {"charge +2": {"r²SCAN": [{"eV_higher": 0.49, "net_spin_moment_mu_B": 0, "new_bonds_angstrom": {"Si177–F254": 1.83, "Si192–F254": 1.86}}]}, "charge 0": {"r²SCAN": [{"eV_higher": 0.23, "net_spin_moment_mu_B": 0, "new_bonds_angstrom": {"N141–Si192": 1.74, "H142–Si171": 1.46, "Si177–F254": 1.63}, "broken_bonds_angstrom": {"N141–H142": 2.27}}, {"eV_higher": 0.99, "net_spin_moment_mu_B": 0, "new_bonds_angstrom": {"N137–Si177": 1.93, "N141–Si182": 1.77, "H142–Si171": 1.46, "Si171–F254": 1.78, "Si192–F254": 1.75}, "broken_bonds_angstrom": {"N141–H142": 2.67, "Si171–N235": 3.62, "Si182–N218": 3.03}}]}}, "binding_energy_in_a_second_code_eV": {"about": "r²SCAN single points on the same structures, against a free F atom, with both cells in charge 0 and no correction for their images.", "VASP 6.6.1": 5.25, "our DFT code": 5.28}, "run_times": ["r²SCAN relaxation in our DFT code, 33 runs (252 to 254 atoms): 48 to 418 s each on 16 vCPUs (AMD EPYC, Intel Xeon, Intel Xeon 6975P-C).", "search of the defect's forms with the learned potential PET-MAD, 6 runs (252 to 254 atoms): 399 to 814 s each on 16 vCPUs (AMD EPYC).", "r²SCAN single point with a search for lower states in our DFT code, 6 runs (252 to 254 atoms): 81 to 269 s each on 16 vCPUs (AMD EPYC, AMD EPYC 9755, AMD EPYC 9R45, Intel Xeon).", "r²SCAN rough single points on the proposed forms in our DFT code, 14 runs (252 to 254 atoms): 31 to 154 s each on 16 vCPUs (AMD EPYC, AMD EPYC 9755, Intel Xeon, Intel Xeon 6975P-C, Intel Xeon Platinum 8488C).", "relaxations with a learned potential, and not DFT, 15 runs (252 to 254 atoms): 4 to 20 s each on one shared H100.", "HSE06 relaxation in our DFT code, 3 runs (253 to 254 atoms): 280 to 712 s each on 16 vCPUs (AMD EPYC, AMD EPYC 9755).", "HSE06 single point with a search for lower states in our DFT code, 3 runs (253 to 254 atoms): 389 to 1,186 s each on 32 vCPUs (AMD EPYC, AMD EPYC 9755, Intel Xeon).", "HSE06 relaxation in our DFT code, 3 runs (252 atoms): 17 to 21 s each on one H200.", "HSE06 relaxation in our DFT code, 4 runs (252 to 253 atoms): 18 to 32 s each on one H100.", "HSE06 single point with a search for lower states in our DFT code, 3 runs (252 atoms): 28 to 36 s each on one H200.", "HISS single point with a search for lower states in our DFT code, 2 runs (252 atoms): 45 to 53 s each on one H200.", "HISS single point with a search for lower states in our DFT code (253 atoms): 376 s on 32 vCPUs (AMD EPYC).", "HISS single point with a search for lower states in our DFT code, 4 runs (252 to 253 atoms): 45 to 54 s each on one H100.", "TASK single point with a search for lower states in our DFT code, 4 runs (252 to 253 atoms): 80 to 331 s each on 16 vCPUs (AMD EPYC).", "r²SCAN relaxation in our DFT code, 17 runs (253 atoms): 10 to 25 s each on one H100.", "r²SCAN single point with a search for lower states in our DFT code, 3 runs (253 atoms): 13 to 15 s each on one H100.", "HSE06 single point with a search for lower states in our DFT code, 3 runs (253 atoms): 30 to 44 s each on one H100.", "TASK single point with a search for lower states in our DFT code, 3 runs (253 atoms): 11 to 13 s each on one H100."]}